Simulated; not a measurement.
{"reaction": "ZnCl(Me-amd) → Zn(Me-amd) + Cl", "what": "Loss of Cl from chloro(N,N'-dimethylacetamidinato)zinc as a radical, in the gas", "ligands": {"Me-amd": "N,N'-dimethylacetamidinato"}, "about": "Each species is calculated as one uncharged molecule in vacuum, in its lowest form found, whatever its form in a real solid, liquid or vapour. Molecules are chosen to fill series, and some have never been made.", "series": ["Loss of X from Zn(Me-amd)X as a radical, in the gas", "Loss of Cl from ZnClZ as a radical, in the gas"], "method": {"program": "The DFT code, in Gaussian basis sets, with all electrons and scalar relativity (X2C).", "structures": "Shapes, conformers and spins were searched with the learned potential OrbMol-v2. The lowest few of each spin were then relaxed in PBE0-D3(BJ), which also gave the harmonic vibrations. That used x2c-TZVPPall on C and H, and the energies' basis on other atoms.", "energies": "Single points on those structures, each with a search for lower electronic states, in x2c-TZVPPall (quadruple zeta from K on) with added diffuse functions, and with no counterpoise correction. Open shells are unrestricted, and so is a singlet where that lowers it. Each species has the spin that is lowest in ωB97M-V, which is the main method. ωB97M(2) is a double hybrid.", "CCSD(T)": "On restricted Hartree–Fock orbitals, in x2c-TZVPPall, plus MP2's change on going to x2c-QZVPPall with added diffuse functions. Hf to Hg instead have cc-pwCVTZ-PP and cc-pwCVQZ-PP, with core potentials. The valence is correlated, with any shells just under it, and the rest is frozen. It isn't extrapolated to a complete basis.", "thermal_terms": "An ideal gas at 1 bar, of rigid rotors with PBE0-D3(BJ)'s unscaled harmonic vibrations. The entropy of modes under about 100 cm⁻¹ is damped by Grimme's formula. Only one conformer counts, so entropies and free energies of floppy molecules are rough. All the methods share these terms, and the spin–orbit shift.", "charges_and_bond_orders": "Intrinsic charges and spin populations come from the DFT code's own form of intrinsic atomic orbitals, and bond orders are Wiberg–Mayer indices in similar orbitals.", "spin_orbit_coupling": "Only degenerate radicals' first-order lowering is counted, from their PBE0 orbitals, or for a free atom from the DFT code's built-in PBE atom."}, "check_against_measurements": "On 36 measured main-group bond enthalpies (nearly all to H, halogens or alkyls, and none of them to Ga or In), ωB97M-V is off by a mean of 10 kJ/mol (3.1%), and passes the marks that were set beforehand. Its changes between like molecules are 18% off, and 40 of the 40 clear ones have the right sign. The other methods' mean errors are PBE0-D3(BJ) 4.7% on 39, r²SCAN-D4 5.4% on 39, ωB97M(2) 3.3%, CCSD(T) 3.3% on 38. Cases that the two ωB97M functionals were probably fitted to don't count for those.", "check_of_the_search": "Of 139 random reactions that were searched again, with 2.5 times the effort and other random starts, 0 of 263 species and 2 of 32 saddles came out over 4 kJ/mol lower. The largest fall in a barrier was 41 kJ/mol (13%). The reaction enthalpies moved by a mean of 0.1 kJ/mol (0.04%). That leaves out 1 whose repeat hadn't ended.", "products_less_reactants": {"enthalpy_at_298_K_kJ_per_mol": {"ωB97M-V": 457.5, "PBE0-D3(BJ)": 449.7, "r²SCAN-D4": 450.4, "ωB97M(2)": 453.6, "CCSD(T)": 458.1}, "agreement": "The 5 values agree on its sign. They span 8 kJ/mol, or 2% of ωB97M-V's.", "its_parts_kJ_per_mol": {"ωB97M-V electronic energy": 464.6, "spin–orbit shift": -3.7, "PBE0-D3(BJ) zero-point energy": -5.2, "heating to 298 K": 1.7}, "PBE0-D3(BJ)_entropy_at_298_K_J_per_mol_K": 140, "ωB97M-V_Gibbs_energy_at_1_bar_kJ_per_mol": {"298 K": 416, "500 K": 386, "700 K": 356}, "D3(BJ)_dispersion's_part_of_PBE0's_value_kJ_per_mol": 4.7}, "the_broken_bond_in_PBE0-D3(BJ)": {"ligand": "Cl", "distances_Å": {"Zn–Cl": 2.107}, "bond_order": 0.46, "relaxed_force_constant_N_per_m": 230, "ligand's_intrinsic_charge_e": -0.71, "ligand's_Bader_charge_e": -0.62, "electronic_energy_to_part_the_unrelaxed_fragments_kJ_per_mol": 459, "their_relaxation_afterwards_kJ_per_mol": {"the rest": -3, "the ligand": 0}}, "ceilings_on_the_rate": {"method": "A rough ceiling, as no path was searched: the equilibrium constant, times the rate at which the two products would rejoin if every collision of hard spheres 5 Å across did so, and at most kT/h. A barrier to rejoining, a change of spin or the need to line up makes the real rate lower, perhaps by powers of ten. It's the forward rate alone, in the high-pressure limit, so a small molecule at a reactor's pressure can be far slower, and a surface far faster. The rates aren't checked against measurements, and an error of 10 kJ/mol changes one 8-fold at 300 °C. The methods share their entropies, whose error can be tenfold too, and isn't in the spread.", "200 °C": {"log10_of_the_rate_per_s": {"ωB97M-V": -33.2, "PBE0-D3(BJ)": -32.3, "r²SCAN-D4": -32.4, "ωB97M(2)": -32.8, "CCSD(T)": -33.3}, "spread_across_methods_in_powers_of_ten": 0.9, "in_ωB97M-V": {"set_by": "the products' parting", "ΔH_kJ_per_mol": 457, "log10_of_the_prefactor_of_exp(−ΔH/RT)_per_s": 17.3}}, "300 °C": {"log10_of_the_rate_per_s": {"ωB97M-V": -24.4, "PBE0-D3(BJ)": -23.7, "r²SCAN-D4": -23.7, "ωB97M(2)": -24.0, "CCSD(T)": -24.4}, "spread_across_methods_in_powers_of_ten": 0.8, "in_ωB97M-V": {"set_by": "the products' parting", "ΔH_kJ_per_mol": 457, "log10_of_the_prefactor_of_exp(−ΔH/RT)_per_s": 17.3}}, "400 °C": {"log10_of_the_rate_per_s": {"ωB97M-V": -18.2, "PBE0-D3(BJ)": -17.6, "r²SCAN-D4": -17.6, "ωB97M(2)": -17.9, "CCSD(T)": -18.2}, "spread_across_methods_in_powers_of_ten": 0.7, "in_ωB97M-V": {"set_by": "the products' parting", "ΔH_kJ_per_mol": 457, "log10_of_the_prefactor_of_exp(−ΔH/RT)_per_s": 17.3}}}, "species": [{"species": "ZnCl(Me-amd)", "name": "chloro(N,N'-dimethylacetamidinato)zinc", "formula": "C4H9ClN2Zn", "spin": "singlet", "starts_relaxed": {"by the learned potential": 24, "by DFT, until clearly higher": 1}, "in_PBE0-D3(BJ)": {"bonds_to_the_centre": [{"ligand": "Cl", "count": 1, "distances_Å": {"Zn–Cl": 2.107}, "bond_order": 0.46, "relaxed_force_constant_N_per_m": 230, "ligand's_intrinsic_charge_e": -0.71}, {"ligand": "Me-amd", "count": 1, "binds": "by 2 of its 2 possible donor atoms", "distances_Å": {"Zn–N": [1.993, 1.998]}, "sum_of_those_bonds'_orders": 0.53, "ligand's_intrinsic_charge_e": -0.65}], "angles_degrees": {"Cl–Zn–N": [146, 147], "N–Zn–N": [67]}, "centre's_charge_e": {"intrinsic": 1.37, "Bader": 1.16}, "dipole_moment_D": 5.52, "highest_filled_level_eV": -6.21, "orbital_gap_eV": 5.71, "zero_point_energy_kJ_per_mol": 347.0, "entropy_at_298_K_J_per_mol_K": 436, "strongest_harmonic_infrared_bands_[cm⁻¹,km/mol]": [[449, 86], [1436, 146], [1563, 76], [1592, 475], [2998, 189]], "atoms_Å": "Zn 0.000 0.000 0.000; Cl 1.064 -1.691 0.670; C -2.758 1.433 1.071; N -1.586 1.182 0.279; C -1.223 1.917 -0.759; C -1.967 3.110 -1.258; N -0.110 1.481 -1.329; C 0.480 2.112 -2.474; H -3.685 1.367 0.489; H -2.818 0.683 1.857; H -2.735 2.414 1.561; H -2.847 3.324 -0.658; H -2.275 2.948 -2.293; H -1.313 3.984 -1.253; H -0.187 2.113 -3.346; H 1.380 1.569 -2.756; H 0.773 3.151 -2.280"}}, {"species": "Zn(Me-amd)", "name": "(N,N'-dimethylacetamidinato)zinc", "formula": "C4H9N2Zn", "spin": "doublet", "⟨S²⟩_in_ωB97M-V": 0.752, "starts_relaxed": {"by the learned potential": 24, "by DFT, until clearly higher": 1}, "in_PBE0-D3(BJ)": {"bonds_to_the_centre": [{"ligand": "Me-amd", "count": 1, "binds": "by 2 of its 2 possible donor atoms", "distances_Å": {"Zn–N": [2.052, 2.057]}, "sum_of_those_bonds'_orders": 0.51, "ligand's_intrinsic_charge_e": -0.76}], "angles_degrees": {"N–Zn–N": [65]}, "centre's_charge_e": {"intrinsic": 0.76, "Bader": 0.57}, "centre's_intrinsic_spin_population": 0.75, "dipole_moment_D": 2.49, "highest_filled_level_eV": -4.83, "orbital_gap_eV": 2.96, "zero_point_energy_kJ_per_mol": 341.8, "entropy_at_298_K_J_per_mol_K": 411, "strongest_harmonic_infrared_bands_[cm⁻¹,km/mol]": [[1261, 53], [1433, 142], [1551, 53], [1584, 398], [2986, 228]], "atoms_Å": "Zn 0.000 0.000 0.000; C -0.471 2.949 1.500; N 0.165 1.911 0.743; C 1.365 2.024 0.204; C 2.221 3.247 0.308; N 1.762 0.948 -0.455; C 3.032 0.866 -1.113; H -0.638 3.864 0.918; H 0.087 3.224 2.404; H -1.450 2.596 1.825; H 2.431 3.639 -0.689; H 1.751 4.027 0.901; H 3.182 2.990 0.758; H 3.123 -0.110 -1.590; H 3.879 0.969 -0.422; H 3.155 1.623 -1.900"}}, {"species": "Cl", "name": "chlorine atom", "formula": "Cl", "smiles": "[Cl]", "spin": "doublet", "⟨S²⟩_in_ωB97M-V": 0.752}], "run_times": ["search over shapes, conformers and spins, with the learned potential OrbMol-v2, 2 runs (16 to 17 atoms): 49 to 70 s each on 4 vCPUs (AMD EPYC).", "PBE0-D3(BJ) relaxations and vibrations, in the DFT code, 2 runs (16 to 17 atoms): 95 to 191 s each on 8 vCPUs (AMD EPYC).", "single points in four functionals, with PBE0's charges and bond orders, in the DFT code, 2 runs (16 to 17 atoms): 62 to 87 s each on 8 vCPUs (AMD EPYC).", "PBE0-D3(BJ) relaxations and vibrations, in the DFT code (1 atoms): 5 s on 4 vCPUs (Intel Xeon).", "single points in four functionals, with PBE0's charges and bond orders, in the DFT code (1 atoms): 7 s on 4 vCPUs (Intel Xeon).", "CCSD(T) in a triple-zeta basis, and MP2 in a quadruple-zeta one, in the DFT code (17 atoms): 539 s on 16 vCPUs (AMD EPYC).", "CCSD(T) in a triple-zeta basis, and MP2 in a quadruple-zeta one, in the DFT code, in which at least one calculation stopped for want of memory (16 atoms): 120 s on 16 vCPUs (AMD EPYC).", "CCSD(T) in a triple-zeta basis, and MP2 in a quadruple-zeta one, in the DFT code (16 atoms): 820 s on 32 vCPUs (AMD EPYC).", "CCSD(T) in a triple-zeta basis, and MP2 in a quadruple-zeta one, in the DFT code (1 atoms): 4 s on 4 vCPUs (AMD EPYC).", "PBE0-D3(BJ) single points of the two unrelaxed fragments, in the DFT code (16 atoms): 12 s on 4 vCPUs (AMD EPYC)."]}